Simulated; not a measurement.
{"material": "amorphous HfAl₂O₅", "defect": "Sn in place of Hf", "method": "These results are calculated by density functional theory, in the hybrid HSE06 unless a key names another functional. The film is modelled by 6 periodic cells, with no surface, which were chosen from 8 for a low energy and a wide gap. First the learned potential PET-MAD-S 1.6 quenched them from the melt at about 70 K/ps, with springs to keep hot anions from pairing. r²SCAN then aged each by keeping whichever of over 100 local disturbances lowered it, and r²SCAN+rVV10 relaxed it to zero stress. Plain r²SCAN then relaxed its atoms once more. Each site is a random Hf atom of a cell. The film only relaxes about the defect, and isn't melted or annealed with it, so an impurity that was there during growth may be bonded otherwise. Our plane-wave PAW DFT code relaxed each charge at fixed volume and spin, first in r²SCAN (500 eV) from distorted starts and from the neighbouring charges' structures, and then in HSE06 (450 eV) from the best of those, at the k-point (¼, ¼, ¼), with Γ too for the band edges. Spin–orbit coupling and zero-point motion are left out. Charged cells have Kumagai and Oba's correction, and vertical levels that of Gake et al., both in our own code, with the film's dielectric constants from perturbation theory in r²SCAN, at Γ in one to three of its cells.", "known_error": "In our tests, mostly on vacancies, H and main-group guests in oxides and nitrides, a site's thermodynamic level in HSE06 moved by 0.05 eV in VASP at the same structures (root mean square), by 0.2 in a cell four times as large, and by 0.2 with 60% more starts, which moved a mean of six sites by 0.1. Most hardly moved, and a few by 1 eV or more. Those starts moved HSE06's vertical levels by 0.4 eV, and formation energies in both HSE06 and r²SCAN by 0.2, apart from two sites in Si₃N₄. Where we compared them, HSE06's gaps of such cells lay from about 1.5 eV under measured ones (SiO₂ and AlN) to about 1 over (Nb₂O₅), so whether a level near an edge is in a real film's gap isn't settled.", "check_against_measurements": "In HSE06, eleven vertical levels in amorphous oxides were 0.9 eV from measured absorption, photoemission and detrapping energies (root mean square), which misses our bar of 0.6, though an absorption also has the attraction that these leave out. The error in a change was 1.2 eV, against 2.1 for predicting none. HSE06's thermodynamic levels in two silicate glasses failed against redox potentials in melts: under 80% of pairs were in order, and changes were worse than predicting none. A melt compensates each charge and these cells don't, and the errors follow the defect's charge, by about 1 eV for each unit.", "definitions": "A level is the Fermi level at which two relaxed charges are equal in energy, whatever barrier lies between them. A vertical level keeps the atoms of its first charge, and has no attraction between electron and hole. Each method's edges are its own highest filled and lowest empty levels of the same cell with nothing added. They can be tail states, and they and the film's own traps can lie on the miscoordinated atoms that a fast quench leaves. U is the level at which a charge gains an electron less that at which it loses one. It is given only at sites where every carrier is on or beside the defect, and the spin on the Sn changes in both steps with no bond between anions made or broken, so its mean needn't be the difference of the mean levels. A carrier counts as spread if under about half of it lies in a sphere of 15 atoms' volume. So small a cell can't hold a shallow, hydrogen-like state. A state with no unpaired electron is spin-restricted. Each method has its own state of each charge, which is the lowest that it found, except that one with a spread carrier has to be 0.7 eV lower to count, and one with a carrier trapped elsewhere 0.5 eV. Charges that weren't tried can be lower, as the film itself can trap further carriers. A bond is any contact within 0.45 Å of the covalent radii's sum that no third atom bridges at over 80°. Formation energies have the Fermi level at the method's own valence edge, and exchange atoms with grey Sn and hcp Hf. They leave out what the glass itself gained, where undoing the defect shows a gain. If the Sn held all the change, its formal valence would be the charge plus 4. An atom's spin or share is that in its Voronoi cell.", "charges_tried": ["+1", "0", "−1", "−2"], "site": "3 of 6", "place_angstrom": [7.05, 3.12, 7.06], "bonds_of_the_Hf_that_was_there_in_r2scan": "O at 2.03, O at 2.04, O at 2.08, O at 2.15, O at 2.23, O at 2.28, O at 2.30 Å", "the_host_cells_atoms_by_number_of_bonds_in_r2scan": {"Al": {"4": 9, "5": 15, "6": 4}, "Hf": {"6": 4, "7": 8, "8": 2}, "O": {"2": 1, "3": 47, "4": 22}}, "structure_before_relaxing_made_from_the_r2scan_host": {"lattice_angstrom": [[10.481, 0.263, -0.038], [0.264, 10.59, -0.136], [-0.039, -0.135, 10.837]], "positions_angstrom": {"Al1": [2.54, 3.18, 4.39], "Al2": [7.61, 3.88, 3.61], "Al3": [4.09, 4.8, 6.17], "Al4": [2.14, 8.14, 10.09], "Al5": [4.67, 5.15, 3.28], "Al6": [9.76, 1.92, 10.57], "Al7": [1.59, 0.49, 8.94], "Al8": [3.72, 10.26, 3.5], "Al9": [9.7, 6.68, 6.04], "Al10": [6.31, 9.16, 2.06], "Al11": [3.95, 3.42, 10.56], "Al12": [9.69, 4.06, 1.84], "Al13": [10.24, 7.91, 8.89], "Al14": [7.59, 6.3, 1.47], "Al15": [4.96, 1.39, 8.42], "Al16": [0.6, 8.87, 3.81], "Al17": [2.54, 2.82, 7.79], "Al18": [7.03, 5.8, 5.54], "Al19": [2.71, 5.88, 8.88], "Al20": [3.35, 7.82, 2.44], "Al21": [9.65, 8.5, 0.91], "Al22": [8.26, 8.24, 3.76], "Al23": [1.1, 8.61, 6.72], "Al24": [0.82, 0.79, 4.53], "Al25": [1.73, 5.48, 1.15], "Al26": [1.81, 6.0, 4.28], "Al27": [3.59, 10.35, 6.35], "Al28": [10.05, 3.88, 5.13], "Hf29": [7.59, 8.49, 7.12], "Hf30": [4.67, 6.72, 10.85], "Hf31": [1.92, 1.95, 1.38], "Hf32": [9.55, 1.03, 7.12], "Hf33": [7.17, 3.52, 10.49], "Hf34": [4.58, 7.74, 7.24], "Hf35": [7.5, 0.05, 9.79], "Hf36": [8.48, 0.85, 2.29], "Hf37": [7.74, 6.49, 9.3], "Hf38": [5.11, 1.92, 2.23], "Hf39": [4.42, 10.18, 0.06], "Hf40": [10.28, 4.29, 8.42], "Hf41": [6.4, 0.3, 5.38], "O42": [5.92, 7.19, 5.9], "O43": [7.96, 4.56, 1.71], "O44": [9.86, 8.2, 7.03], "O45": [2.31, 8.97, 3.36], "O46": [3.54, 5.99, 7.27], "O47": [9.78, 6.16, 9.02], "O48": [5.51, 3.45, 0.78], "O49": [1.46, 7.47, 8.39], "O50": [1.8, 4.37, 8.51], "O51": [10.19, 2.38, 1.48], "O52": [0.83, 7.2, 5.14], "O53": [5.82, 8.59, 0.39], "O54": [3.98, 3.45, 3.28], "O55": [5.61, 10.54, 9.31], "O56": [8.08, 6.46, 7.06], "O57": [5.83, 0.27, 1.38], "O58": [9.23, 0.88, 9.25], "O59": [10.29, 5.06, 6.48], "O60": [0.83, 10.07, 7.77], "O61": [8.57, 6.69, 4.64], "O62": [2.51, 3.87, 0.84], "O63": [0.13, 5.12, 1.5], "O64": [9.0, 2.91, 7.6], "O65": [8.76, 10.03, 0.68], "O66": [7.3, 4.57, 8.74], "O67": [1.02, 1.2, 10.51], "O68": [7.99, 1.82, 0.42], "O69": [9.35, 3.62, 10.21], "O70": [10.23, 0.31, 3.19], "O71": [5.78, 4.56, 6.37], "O72": [2.15, 6.3, 10.61], "O73": [7.14, 7.6, 2.54], "O74": [0.38, 8.28, 10.57], "O75": [5.58, 1.7, 6.75], "O76": [7.02, 2.29, 3.01], "O77": [7.91, 10.47, 7.52], "O78": [7.94, 1.5, 5.73], "O79": [4.77, 8.89, 3.0], "O80": [2.9, 8.75, 6.54], "O81": [3.98, 2.82, 8.86], "O82": [4.47, 6.33, 1.99], "O83": [0.94, 2.09, 8.15], "O84": [2.09, 6.49, 2.61], "O85": [7.81, 9.14, 5.25], "O86": [3.59, 5.64, 4.64], "O87": [0.47, 9.8, 5.34], "O88": [3.74, 1.65, 11.16], "O89": [6.23, 7.64, 8.49], "O90": [0.09, 1.95, 5.62], "O91": [8.02, 4.15, 5.43], "O92": [2.73, 9.84, 9.73], "O93": [4.16, 5.06, 9.86], "O94": [9.83, 8.37, 2.75], "O95": [8.5, 8.55, 9.11], "O96": [3.12, 0.86, 7.83], "O97": [5.28, 9.72, 6.41], "O98": [4.96, 0.77, 4.01], "O99": [6.61, 2.11, 9.07], "O100": [3.21, 0.46, 2.07], "O101": [6.57, 5.88, 0.04], "O102": [3.09, 3.32, 6.12], "O103": [1.64, 2.03, 3.42], "O104": [3.3, 8.44, 0.77], "O105": [1.22, 4.37, 4.44], "O106": [2.6, 0.41, 5.05], "O107": [7.59, 10.04, 3.11], "O108": [8.67, 7.14, 0.4], "O109": [3.78, 7.56, 9.22], "O110": [6.33, 5.11, 3.8], "O111": [9.38, 3.67, 3.52], "Sn112": [7.05, 3.12, 7.06]}}, "gap_in_hse06_ev": 5.73, "gap_in_r2scan_ev": 4.53, "levels": [{"charges": "+1/0", "above_valence_edge_in_hse06_ev": 0.8, "below_conduction_edge_in_hse06_ev": 4.93, "above_valence_edge_in_r2scan_ev": 0.1, "notes_on_hse06": ["Here a carrier lies mainly on the film's atoms beyond the defect's first neighbours at charge +1, in a trap that the film has anyway or that the defect made."]}, {"charges": "0/−1", "above_valence_edge_in_hse06_ev": 4.5, "below_conduction_edge_in_hse06_ev": 1.23, "above_valence_edge_in_r2scan_ev": 3.67}, {"charges": "−1/−2", "above_valence_edge_in_hse06_ev": 2.61, "below_conduction_edge_in_hse06_ev": 3.12, "above_valence_edge_in_r2scan_ev": 1.85}, {"charges": "0/−2", "above_valence_edge_in_hse06_ev": 3.56, "below_conduction_edge_in_hse06_ev": 2.17, "above_valence_edge_in_r2scan_ev": 2.76}], "vertical_levels": [{"from_charge": "−1", "to_charge": "0", "above_valence_edge_in_hse06_ev": 2.78, "below_conduction_edge_in_hse06_ev": 2.95}, {"from_charge": "−1", "to_charge": "−2", "above_valence_edge_in_hse06_ev": 5.32, "below_conduction_edge_in_hse06_ev": 0.41}, {"from_charge": "−2", "to_charge": "−1", "above_valence_edge_in_hse06_ev": 1.02, "below_conduction_edge_in_hse06_ev": 4.72}], "u_by_charge_in_hse06_ev": {"−1": -1.89}, "states_in_hse06": [{"charge": "+1", "unpaired_electrons": 1, "carriers": "some trapped elsewhere in the film", "lowest_of_the_charges_tried_at_fermi_levels": "below 0.80 eV", "formation_energy_in_r2scan_ev": 6.12, "correction_included_in_hse06_ev": 0.02, "bonds_of_the_added_Sn": "O at 1.99, O at 2.01, O at 2.02, O at 2.08, O at 2.08, O at 2.33 Å", "atoms_with_most_spin": [{"atom": "O93", "spin": 0.6, "from_the_added_atom_angstrom": 4.5, "bonds": "Al at 1.85, Al at 1.99, Hf at 2.11 Å"}, {"atom": "O72", "spin": 0.36, "from_the_added_atom_angstrom": 6.6, "bonds": "Al at 1.78, Al at 1.90, Al at 2.07, Hf at 2.54 Å"}], "other_minima": [{"uncorrected_energy_over_this_in_hse06_ev": 0.23, "unpaired_electrons": 1}, {"uncorrected_energy_over_this_in_hse06_ev": 0.52, "unpaired_electrons": 1, "carriers": "on or beside the defect"}], "unpaired_electrons_tried_in_either_method": [1], "starts": {"HSE06": 3, "r²SCAN": 11}, "largest_force_ev_per_angstrom": 0.013, "relaxed_positions_of_atoms_that_moved_over_0.15_angstrom": {"Al19": [2.6, 5.95, 8.77], "O75": [5.75, 1.78, 6.76], "O78": [8.18, 1.22, 5.44], "O93": [3.93, 5.07, 9.94], "Sn112": [7.03, 3.29, 7.17]}}, {"charge": "0", "unpaired_electrons": 0, "lowest_of_the_charges_tried_at_fermi_levels": "above 0.80 eV and below 3.56 eV", "formation_energy_in_r2scan_ev": 6.22, "bonds_of_the_added_Sn": "O at 2.00, O at 2.01, O at 2.03, O at 2.08, O at 2.09, O at 2.29 Å", "unpaired_electrons_tried_in_either_method": [0], "starts": {"HSE06": 1, "r²SCAN": 12}, "largest_force_ev_per_angstrom": 0.021, "relaxed_positions_of_atoms_that_moved_over_0.15_angstrom": {"O75": [5.76, 1.77, 6.75], "O78": [8.2, 1.21, 5.43], "Sn112": [7.03, 3.29, 7.19]}}, {"charge": "−1", "unpaired_electrons": 1, "carriers": "on or beside the defect", "formation_energy_in_r2scan_ev": 9.88, "correction_included_in_hse06_ev": 0.19, "bonds_of_the_added_Sn": "O at 2.04, O at 2.15, O at 2.16, O at 2.20, O at 2.24 Å", "atoms_with_most_spin": [{"atom": "Sn112", "spin": 0.39}, {"atom": "O75", "spin": 0.17, "from_the_added_atom_angstrom": 2.2, "bonds": "Al at 1.80, Hf at 2.10, Sn at 2.20 Å"}], "unpaired_electrons_tried_in_either_method": [1], "starts": {"HSE06": 1, "r²SCAN": 15}, "largest_force_ev_per_angstrom": 0.028, "relaxed_positions_of_atoms_that_moved_over_0.15_angstrom": {"Al3": [3.9, 4.87, 6.08], "Al6": [9.8, 2.04, 10.68], "Al9": [9.69, 6.57, 5.95], "Al12": [10.1, 4.18, 2.44], "Al14": [7.75, 6.29, 1.54], "Al16": [0.66, 8.63, 3.87], "Al26": [1.73, 5.91, 4.01], "Al28": [9.5, 3.43, 5.55], "Hf32": [9.39, 0.97, 7.18], "Hf33": [7.23, 3.54, 10.68], "Hf35": [7.46, 0.15, 9.93], "Hf36": [8.44, 0.86, 2.46], "O43": [8.12, 4.6, 1.92], "O46": [3.44, 6.08, 7.2], "O51": [10.44, 2.73, 1.49], "O52": [0.75, 7.03, 4.92], "O58": [9.14, 1.01, 9.3], "O59": [10.28, 4.92, 6.31], "O63": [0.03, 5.27, 1.53], "O64": [9.01, 2.98, 7.35], "O66": [7.23, 4.57, 8.91], "O67": [0.96, 1.05, 10.62], "O68": [8.16, 1.89, 0.61], "O69": [9.35, 3.62, 10.05], "O71": [5.58, 4.74, 6.33], "O78": [8.09, 1.3, 5.53], "O83": [0.95, 2.15, 8.32], "O84": [2.06, 6.58, 2.44], "O86": [3.46, 5.61, 4.51], "O87": [0.54, 9.63, 5.32], "O90": [0.15, 1.76, 5.74], "O91": [7.78, 4.14, 5.43], "O99": [6.51, 2.02, 9.47], "O102": [2.92, 3.37, 6.04], "O103": [1.69, 1.84, 3.44], "O105": [1.18, 4.29, 3.77], "O111": [9.28, 3.4, 3.77], "Sn112": [6.81, 3.35, 7.19]}}, {"charge": "−2", "unpaired_electrons": 0, "carriers": "on or beside the defect", "lowest_of_the_charges_tried_at_fermi_levels": "above 3.56 eV", "formation_energy_in_r2scan_ev": 11.73, "correction_included_in_hse06_ev": 0.54, "bonds_of_the_added_Sn": "O at 2.06, O at 2.13, O at 2.22, O at 2.44 Å", "unpaired_electrons_tried_in_either_method": [0, 2], "starts": {"HSE06": 1, "r²SCAN": 32}, "largest_force_ev_per_angstrom": 0.027, "relaxed_positions_of_atoms_that_moved_over_0.15_angstrom": {"Al1": [2.46, 3.37, 4.36], "Al2": [7.18, 3.2, 4.33], "Al3": [4.32, 4.72, 5.91], "Al5": [4.78, 4.91, 3.27], "Al7": [1.5, 0.51, 9.07], "Al9": [9.7, 6.8, 5.9], "Al11": [4.12, 3.33, 10.45], "Al12": [9.71, 3.83, 2.21], "Al14": [7.52, 6.17, 1.91], "Al18": [7.19, 5.96, 5.05], "Al19": [2.88, 5.7, 8.85], "Al22": [8.37, 8.4, 3.68], "Al23": [1.24, 8.72, 6.89], "Al25": [1.87, 5.33, 1.09], "Al26": [1.62, 5.94, 4.14], "Al27": [3.66, 10.58, 6.42], "Al28": [9.86, 3.87, 5.24], "Hf29": [7.73, 8.6, 7.19], "Hf31": [1.95, 2.24, 1.49], "Hf32": [9.53, 1.14, 7.29], "Hf33": [7.3, 3.63, 10.72], "Hf34": [4.71, 7.52, 7.22], "Hf35": [7.46, 0.21, 9.93], "Hf37": [7.76, 6.7, 9.73], "Hf41": [6.41, 0.12, 5.3], "O42": [5.53, 6.18, 5.77], "O43": [8.34, 4.61, 1.5], "O46": [3.62, 5.76, 7.21], "O47": [9.67, 6.27, 9.08], "O51": [10.13, 2.18, 1.61], "O54": [3.63, 3.31, 2.87], "O56": [7.99, 6.73, 6.56], "O59": [10.15, 5.15, 6.51], "O60": [0.71, 10.09, 7.95], "O61": [8.74, 6.7, 4.29], "O62": [2.7, 3.89, 0.5], "O63": [0.74, 4.2, 1.77], "O64": [8.8, 3.02, 7.58], "O66": [7.45, 4.8, 9.04], "O67": [1.09, 1.31, 10.62], "O70": [10.17, 0.32, 3.44], "O71": [5.38, 3.77, 4.67], "O73": [7.15, 7.76, 2.59], "O75": [5.0, 0.8, 6.74], "O76": [6.91, 2.22, 2.86], "O77": [7.99, 10.65, 7.48], "O78": [7.47, 1.74, 5.42], "O80": [3.15, 8.87, 6.68], "O82": [4.29, 6.2, 2.02], "O83": [0.72, 2.15, 8.21], "O84": [1.87, 6.49, 2.47], "O85": [8.21, 9.2, 5.26], "O86": [3.32, 5.31, 4.43], "O87": [0.66, 9.79, 5.5], "O89": [6.35, 7.47, 8.45], "O90": [-0.04, 1.94, 5.73], "O91": [7.87, 4.37, 5.52], "O93": [4.36, 5.01, 9.79], "O94": [9.92, 8.51, 2.74], "O96": [2.77, 0.93, 7.87], "O97": [5.88, 8.95, 6.29], "O98": [4.96, 0.62, 3.95], "O99": [6.56, 2.09, 9.22], "O101": [6.57, 5.93, 0.35], "O103": [1.55, 2.07, 3.55], "O105": [0.91, 4.37, 4.45], "O108": [8.71, 7.15, 0.71], "O109": [3.83, 7.42, 9.16], "O110": [6.57, 5.39, 3.3], "O111": [9.04, 3.33, 3.73], "Sn112": [6.85, 3.64, 7.35]}}]}